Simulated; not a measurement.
{"formula": "YFeCo3B", "space_group": "P6/mmm", "property": "Raman spectrum", "method": {"name": "harmonic modes at Γ, from force constants by displacements in r²SCAN", "program": "The DFT code, with our own scripts for the modes and their symmetries", "known_error": "In our tests on 8 metals, half of 23 measured Raman lines were met within 2.1%, but three were 13 to 15% off."}, "notes": ["Only a few kinds of bond are examined in naming a mode's motion, so it may also stretch others.", "The lines' areas aren't calculated.", "Scattering by magnons is left out.", "The k-points can move a metal's low modes far: in our tests a denser mesh raised one by half in one metal, and made a large imaginary one real in another.", "The remaining notes are on the crystal's structure and ground state.", "r²SCAN puts the magnetic metals Cr, Fe and Co too low in energy beside many of their compounds, so one that has been made can seem unstable, most of all where that element is among its competing phases.", "r²SCAN can give a metal moments that are too large, or that the real one lacks, and can choose the wrong order."], "caution": "Some of these results are doubtful; see the notes after them.", "values": {"lines_allowed_by_symmetry": 6, "strongest_line_cm-1": null, "strongest_line_percent_of_area": null, "strongest_line_efficiency_1e-9_per_cm_per_sr": null, "total_efficiency_1e-9_per_cm_per_sr": null, "lines": [{"frequency_cm-1": 159, "symmetry": "E2g", "kinetic_energy_and_motion": "Co 60%, Fe 38%"}, {"frequency_cm-1": 161, "symmetry": "E1g", "kinetic_energy_and_motion": "Co 100%"}, {"frequency_cm-1": 220, "symmetry": "E1g", "kinetic_energy_and_motion": "Co 100%"}, {"frequency_cm-1": 221, "symmetry": "E2g", "kinetic_energy_and_motion": "Fe 62%, Co 37%"}, {"frequency_cm-1": 239, "symmetry": "A1g", "kinetic_energy_and_motion": "Co 100%"}, {"frequency_cm-1": 487, "symmetry": "E2g", "kinetic_energy_and_motion": "B 97%; stretches Co–B"}], "optical_modes_by_where_symmetry_allows_them": {"Raman": "A1g + 2E1g + 3E2g", "infrared": "4A2u + 5E1u", "neither Raman nor infrared": "3B1g + B1u + B2g + B2u + E2u"}}, "structure": {"cell": {"a": 5.061, "c": 6.804}, "sites": [["Y", "1a", 0, 0, 0], ["Y", "1b", 0, 0, 0.5], ["Fe", "2c", "1/3", "2/3", 0], ["Co", "6i", 0.5, 0, 0.2869], ["B", "2d", "1/3", "2/3", 0.5]], "relaxed_in": "r²SCAN", "starting_structure": "a calculated one from the Materials Project"}, "ground_state": {"method": "r²SCAN", "program": "dft", "energy_above_hull_meV_per_atom": 74, "magnetic_order": "antiferromagnetic"}, "notes_on_the_results": {"notes": ["In r²SCAN the crystal has no gap, so any laser would be in resonance.", "A separate calculation of its harmonic spectrum, by frozen waves, found no imaginary mode at its own wavevectors."]}, "run_times": {"this_property": ["r²SCAN finite-difference Γ-point phonons with their ground state (24 atoms, 400 k-points, spin-polarised): 77 min on 16 vCPUs (AMD EPYC)."]}}